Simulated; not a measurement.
{"material": "Si₀.₅₆₂₅Ge₀.₄₃₇₅/Si₀.₄₀₆₂₅Ge₀.₅₉₃₇₅ on Ge(001)", "family": "junctions of silicon, germanium and tin", "design": {"substrate": "Ge", "face": "001", "first": "Si0.5625Ge0.4375", "second": "Si0.40625Ge0.59375"}, "junction": "Si₀.₅₆₂₅Ge₀.₄₃₇₅/Si₀.₄₀₆₂₅Ge₀.₅₉₃₇₅ on Ge(001)", "substrate": "Ge", "face": "001", "method": "VASP. Each layer is strained to the substrate's lattice and relaxed in r²SCAN+rVV10. Its band edges are HSE06's, plus the shift that spin–orbit coupling gives the valence edge in r²SCAN. A superlattice of the two, relaxed in r²SCAN, lines them up. An alloy's conduction edge is the centre of its lowest unfolded valley. Its valence edge comes from the centre of its cell's three top levels, split again by the standard three-band formula, with its parents' calculated splitting under this strain and the cell's own strength of spin–orbit coupling.", "check_against_measurements": {"summary": "Against 19 measured junctions on (001), the barrier for holes missed by 0.10 eV on average, which passed narrowly. Most were measured by only one laboratory each, 17 have pure silicon as one side, and only three differ in tin, by up to 10%. The four barriers for electrons all join silicon to alloys with at most 35% germanium, so those in germanium-rich or tin alloys are unchecked, as are junctions of germanium with its tin alloys, the (110) face and the gaps.", "properties": {"barrier for holes": {"bar": "met", "least_change_taken_as_resolved": "0.2 eV"}, "barrier for electrons": {"bar": "missed, with only four measured junctions against the six needed, though those were 0.05 eV off on average", "least_change_taken_as_resolved": "0.2 eV"}}}, "limits": "The atoms are at rest and the interfaces abrupt. Each layer is taken as coherent and uniform, whether or not it could be grown so. This method's gaps are mostly too small, by up to about 0.3 eV in cubic III–V compounds, 0.5 in cubic II–VI ones and 0.9 in ZnO, so it can close a narrow gap that is really open. Against the centre of the top levels in cells of 256 atoms, in r²SCAN without spin–orbit coupling, an alloy's valence edge was mostly within 0.04 eV, but up to 0.12 too low in alloys of very unlike anions, whose highest, partly localised level lay up to 0.18 above it. The small cell also mixes the valleys, so the conduction edge can lie 0.3 eV above the cell's lowest level, and is then uncertain by about 0.1.", "definition": "A barrier is the step in energy that a carrier meets in passing from the first layer into the second, as the mean of the superlattice's two interfaces. For electrons it is the second layer's conduction edge less the first's, and for holes the first layer's valence edge less the second's.", "barriers_eV": {"HSE06": {"electrons": 0.151, "holes": -0.068}, "HSE06 with spin–orbit coupling": {"electrons": 0.151, "holes": -0.08}}, "alignment_as_calculated": "of type II, with electrons in the first layer and holes in the second, whose edges lie 0.56 eV apart, though its smaller barrier is near enough to zero for the method's error to change the type", "first_layer": {"material": "Si0.5625Ge0.4375", "cell": "one special quasirandom structure of 32 atoms", "unstrained_a_by_Vegards_law_A": 5.527, "mean_strain_in_plane_percent": 2.23, "strain_along_growth_axis_percent": -1.86, "mean_tensile_stress_in_plane_GPa": 3.7, "mean_bond_lengths_A": {"Ge–Ge": 2.46, "Si–Ge": 2.42, "Si–Si": 2.38}, "band_gap_eV": {"HSE06": 0.655, "HSE06 with spin–orbit coupling": 0.64}, "HSE06_valleys_above_conduction_edge_eV": {"Δ": [0.39, 0.39, 0.0], "X": [0.48, 0.5, 0.18], "L": [0.58, 0.58, 0.58, 0.58], "Γ": [1.54]}, "splitting_of_top_two_valence_bands_from_its_parents_under_this_strain_eV": 0.25, "small_cells_own_highest_level_above_the_valence_edge_eV": -0.009, "structure_before_relaxing": {"cell_A": [[7.99, 0.0, 0.0], [0.0, 7.99, 0.0], [0.0, 0.0, 10.828]], "symbols": ["Si", "Si", "Ge", "Si", "Si", "Si", "Ge", "Si", "Ge", "Si", "Si", "Si", "Ge", "Ge", "Si", "Ge", "Si", "Si", "Si", "Si", "Si", "Ge", "Si", "Ge", "Ge", "Ge", "Si", "Ge", "Ge", "Ge", "Si", "Ge"], "positions_A": [[0.0, 0.0, 0.677], [1.998, 0.0, 2.03], [1.998, 1.998, 3.384], [0.0, 1.998, 4.737], [0.0, 0.0, 6.091], [1.998, 0.0, 7.444], [1.998, 1.998, 8.797], [0.0, 1.998, 10.151], [0.0, 3.995, 0.677], [1.998, 3.995, 2.03], [1.998, 5.993, 3.384], [0.0, 5.993, 4.737], [0.0, 3.995, 6.091], [1.998, 3.995, 7.444], [1.998, 5.993, 8.797], [0.0, 5.993, 10.151], [3.995, 0.0, 0.677], [5.993, 0.0, 2.03], [5.993, 1.998, 3.384], [3.995, 1.998, 4.737], [3.995, 0.0, 6.091], [5.993, 0.0, 7.444], [5.993, 1.998, 8.797], [3.995, 1.998, 10.151], [3.995, 3.995, 0.677], [5.993, 3.995, 2.03], [5.993, 5.993, 3.384], [3.995, 5.993, 4.737], [3.995, 3.995, 6.091], [5.993, 3.995, 7.444], [5.993, 5.993, 8.797], [3.995, 5.993, 10.151]]}, "structure_after_relaxing": {"cell_A": [[7.99, 0.0, 0.0], [0.0, 7.99, 0.0], [0.0, 0.0, 10.849]], "symbols": ["Si", "Si", "Ge", "Si", "Si", "Si", "Ge", "Si", "Ge", "Si", "Si", "Si", "Ge", "Ge", "Si", "Ge", "Si", "Si", "Si", "Si", "Si", "Ge", "Si", "Ge", "Ge", "Ge", "Si", "Ge", "Ge", "Ge", "Si", "Ge"], "positions_A": [[-0.007, 0.021, 0.703], [1.99, -0.018, 2.013], [1.998, 1.982, 3.39], [-0.017, 1.96, 4.741], [0.022, -0.006, 6.075], [1.991, -0.017, 7.414], [1.967, 1.953, 8.815], [-0.018, 1.96, 10.189], [0.023, 3.972, 0.678], [1.989, 4.013, 2.064], [1.968, 6.008, 3.361], [0.002, 6.031, 4.712], [-0.009, 4.003, 6.048], [1.989, 4.015, 7.467], [1.997, 6.037, 8.786], [0.003, 6.031, 10.158], [4.001, -0.007, 0.729], [5.999, 0.002, 2.041], [5.993, 1.951, 3.419], [4.013, 1.959, 4.743], [3.974, 0.021, 6.102], [6.001, 0.003, 7.442], [6.022, 1.981, 8.843], [4.015, 1.961, 10.191], [3.973, 4.005, 0.707], [6.002, 3.992, 2.097], [6.021, 6.037, 3.391], [3.992, 6.03, 4.714], [4.004, 3.971, 6.078], [6.002, 3.991, 7.499], [5.993, 6.008, 8.814], [3.992, 6.033, 10.158]]}}, "second_layer": {"material": "Si0.40625Ge0.59375", "cell": "one special quasirandom structure of 32 atoms", "unstrained_a_by_Vegards_law_A": 5.561, "mean_strain_in_plane_percent": 1.6, "strain_along_growth_axis_percent": -1.36, "mean_tensile_stress_in_plane_GPa": 2.7, "mean_bond_lengths_A": {"Ge–Ge": 2.457, "Si–Ge": 2.413, "Si–Si": 2.381}, "band_gap_eV": {"HSE06": 0.738, "HSE06 with spin–orbit coupling": 0.71}, "HSE06_valleys_above_conduction_edge_eV": {"Δ": [0.3, 0.3, 0.0], "X": [0.41, 0.41, 0.14], "L": [0.37, 0.36, 0.38, 0.37], "Γ": [1.11]}, "splitting_of_top_two_valence_bands_from_its_parents_under_this_strain_eV": 0.171, "small_cells_own_highest_level_above_the_valence_edge_eV": -0.004, "structure_before_relaxing": {"cell_A": [[7.99, 0.0, 0.0], [0.0, 7.99, 0.0], [0.0, 0.0, 10.957]], "symbols": ["Si", "Si", "Ge", "Ge", "Ge", "Si", "Si", "Ge", "Ge", "Ge", "Ge", "Ge", "Ge", "Si", "Ge", "Ge", "Si", "Ge", "Si", "Ge", "Ge", "Si", "Ge", "Si", "Si", "Ge", "Ge", "Si", "Ge", "Ge", "Si", "Si"], "positions_A": [[0.0, 0.0, 0.685], [1.998, 0.0, 2.054], [1.998, 1.998, 3.424], [0.0, 1.998, 4.794], [0.0, 0.0, 6.163], [1.998, 0.0, 7.533], [1.998, 1.998, 8.903], [0.0, 1.998, 10.272], [0.0, 3.995, 0.685], [1.998, 3.995, 2.054], [1.998, 5.993, 3.424], [0.0, 5.993, 4.794], [0.0, 3.995, 6.163], [1.998, 3.995, 7.533], [1.998, 5.993, 8.903], [0.0, 5.993, 10.272], [3.995, 0.0, 0.685], [5.993, 0.0, 2.054], [5.993, 1.998, 3.424], [3.995, 1.998, 4.794], [3.995, 0.0, 6.163], [5.993, 0.0, 7.533], [5.993, 1.998, 8.903], [3.995, 1.998, 10.272], [3.995, 3.995, 0.685], [5.993, 3.995, 2.054], [5.993, 5.993, 3.424], [3.995, 5.993, 4.794], [3.995, 3.995, 6.163], [5.993, 3.995, 7.533], [5.993, 5.993, 8.903], [3.995, 5.993, 10.272]]}, "structure_after_relaxing": {"cell_A": [[7.99, 0.0, 0.0], [0.0, 7.99, 0.0], [0.0, 0.0, 10.971]], "symbols": ["Si", "Si", "Ge", "Ge", "Ge", "Si", "Si", "Ge", "Ge", "Ge", "Ge", "Ge", "Ge", "Si", "Ge", "Ge", "Si", "Ge", "Si", "Ge", "Ge", "Si", "Ge", "Si", "Si", "Ge", "Ge", "Si", "Ge", "Ge", "Si", "Si"], "positions_A": [[0.026, 0.0, 0.701], [2.009, -0.007, 2.002], [2.006, 1.963, 3.388], [-0.024, 1.987, 4.784], [-0.004, 0.004, 6.237], [2.015, 0.024, 7.569], [2.034, 1.993, 8.902], [0.036, 1.962, 10.272], [-0.004, 3.995, 0.674], [2.036, 4.004, 2.023], [2.033, 6.029, 3.411], [0.013, 6.001, 4.809], [0.027, 3.99, 6.205], [2.01, 3.97, 7.573], [2.029, 5.997, 8.908], [-0.023, 6.029, 10.279], [3.969, 0.005, 0.653], [5.981, 0.028, 2.024], [5.984, 1.993, 3.417], [4.019, 1.984, 4.788], [3.999, -0.025, 6.198], [5.975, -0.029, 7.577], [5.958, 1.963, 8.932], [3.962, 1.99, 10.295], [3.999, 3.992, 0.627], [5.953, 3.968, 2.047], [5.959, 5.998, 3.441], [3.984, 6.005, 4.811], [3.967, 4.018, 6.168], [5.979, 4.026, 7.582], [5.961, 6.028, 8.939], [4.015, 6.002, 10.301]]}}, "superlattice_before_relaxing": {"cell_A": [[7.99, 0.0, 0.0], [0.0, 7.99, 0.0], [0.0, 0.0, 32.73]], "symbols": ["Si", "Si", "Ge", "Si", "Si", "Si", "Ge", "Si", "Ge", "Si", "Si", "Si", "Ge", "Ge", "Si", "Ge", "Si", "Si", "Si", "Si", "Si", "Ge", "Si", "Ge", "Ge", "Ge", "Si", "Ge", "Ge", "Ge", "Si", "Ge", "Si", "Si", "Ge", "Si", "Ge", "Si", "Si", "Si", "Si", "Si", "Si", "Si", "Ge", "Ge", "Si", "Ge", "Si", "Si", "Ge", "Ge", "Ge", "Si", "Si", "Ge", "Ge", "Ge", "Ge", "Ge", "Ge", "Si", "Ge", "Ge", "Si", "Ge", "Si", "Ge", "Ge", "Si", "Ge", "Si", "Si", "Ge", "Ge", "Si", "Ge", "Ge", "Si", "Si", "Si", "Si", "Ge", "Ge", "Ge", "Ge", "Ge", "Ge", "Si", "Ge", "Si", "Ge", "Si", "Ge", "Ge", "Si"], "positions_A": [[7.983, 0.021, 0.703], [1.99, 7.973, 2.013], [1.998, 1.982, 3.39], [7.973, 1.96, 4.741], [0.022, 7.984, 6.075], [1.991, 7.973, 7.414], [1.967, 1.953, 8.815], [7.972, 1.96, 10.189], [0.023, 3.972, 0.678], [1.989, 4.013, 2.064], [1.968, 6.008, 3.361], [0.002, 6.031, 4.712], [7.981, 4.003, 6.048], [1.989, 4.015, 7.467], [1.997, 6.037, 8.786], [0.003, 6.031, 10.158], [4.001, 7.983, 0.729], [5.999, 0.002, 2.041], [5.993, 1.951, 3.419], [4.013, 1.959, 4.743], [3.974, 0.021, 6.102], [6.001, 0.003, 7.442], [6.022, 1.981, 8.843], [4.015, 1.961, 10.191], [3.973, 4.005, 0.707], [6.002, 3.992, 2.097], [6.021, 6.037, 3.391], [3.992, 6.03, 4.714], [4.004, 3.971, 6.078], [6.002, 3.991, 7.499], [5.993, 6.008, 8.814], [3.992, 6.033, 10.158], [7.983, 0.021, 11.552], [1.99, 7.973, 12.862], [1.998, 1.982, 14.239], [7.973, 1.96, 15.59], [0.023, 3.972, 11.527], [1.989, 4.013, 12.913], [1.968, 6.008, 14.21], [0.002, 6.031, 15.561], [4.001, 7.983, 11.578], [5.999, 0.002, 12.89], [5.993, 1.951, 14.268], [4.013, 1.959, 15.592], [3.973, 4.005, 11.556], [6.002, 3.992, 12.946], [6.021, 6.037, 14.239], [3.992, 6.03, 15.562], [0.026, 0.0, 16.974], [2.009, 7.983, 18.275], [2.006, 1.963, 19.661], [7.967, 1.987, 21.057], [7.987, 0.004, 22.511], [2.015, 0.024, 23.842], [2.034, 1.993, 25.176], [0.036, 1.962, 26.546], [7.986, 3.995, 16.947], [2.036, 4.004, 18.297], [2.033, 6.029, 19.684], [0.013, 6.001, 21.082], [0.027, 3.99, 22.478], [2.01, 3.97, 23.846], [2.029, 5.997, 25.181], [7.967, 6.029, 26.553], [3.969, 0.005, 16.927], [5.981, 0.028, 18.298], [5.984, 1.993, 19.69], [4.019, 1.984, 21.061], [3.999, 7.966, 22.472], [5.975, 7.961, 23.85], [5.958, 1.963, 25.205], [3.962, 1.99, 26.568], [3.999, 3.992, 16.9], [5.953, 3.968, 18.32], [5.959, 5.998, 19.714], [3.984, 6.005, 21.084], [3.967, 4.018, 22.442], [5.979, 4.026, 23.855], [5.961, 6.028, 25.212], [4.015, 6.002, 26.574], [0.026, 0.0, 27.945], [2.009, 7.983, 29.247], [2.006, 1.963, 30.632], [7.967, 1.987, 32.028], [7.986, 3.995, 27.918], [2.036, 4.004, 29.268], [2.033, 6.029, 30.656], [0.013, 6.001, 32.053], [3.969, 0.005, 27.898], [5.981, 0.028, 29.269], [5.984, 1.993, 30.661], [4.019, 1.984, 32.033], [3.999, 3.992, 27.871], [5.953, 3.968, 29.291], [5.959, 5.998, 30.686], [3.984, 6.005, 32.055]]}, "superlattice_after_relaxing": {"cell_A": [[7.99, 0.0, 0.0], [0.0, 7.99, 0.0], [0.0, 0.0, 32.73]], "symbols": ["Si", "Si", "Ge", "Si", "Si", "Si", "Ge", "Si", "Ge", "Si", "Si", "Si", "Ge", "Ge", "Si", "Ge", "Si", "Si", "Si", "Si", "Si", "Ge", "Si", "Ge", "Ge", "Ge", "Si", "Ge", "Ge", "Ge", "Si", "Ge", "Si", "Si", "Ge", "Si", "Ge", "Si", "Si", "Si", "Si", "Si", "Si", "Si", "Ge", "Ge", "Si", "Ge", "Si", "Si", "Ge", "Ge", "Ge", "Si", "Si", "Ge", "Ge", "Ge", "Ge", "Ge", "Ge", "Si", "Ge", "Ge", "Si", "Ge", "Si", "Ge", "Ge", "Si", "Ge", "Si", "Si", "Ge", "Ge", "Si", "Ge", "Ge", "Si", "Si", "Si", "Si", "Ge", "Ge", "Ge", "Ge", "Ge", "Ge", "Si", "Ge", "Si", "Ge", "Si", "Ge", "Ge", "Si"], "positions_A": [[7.983, 0.005, 0.707], [1.994, 7.968, 2.007], [2.002, 1.98, 3.384], [7.974, 1.959, 4.734], [0.023, 7.984, 6.071], [1.991, 7.973, 7.414], [1.967, 1.951, 8.819], [7.973, 1.956, 10.196], [0.022, 3.987, 0.692], [1.996, 4.015, 2.063], [1.971, 6.007, 3.362], [0.003, 6.03, 4.71], [7.983, 4.0, 6.046], [1.99, 4.013, 7.469], [1.997, 6.039, 8.786], [0.004, 6.034, 10.161], [4.003, 7.964, 0.714], [5.997, -0.001, 2.038], [5.99, 1.95, 3.416], [4.013, 1.956, 4.744], [3.975, 0.021, 6.104], [6.003, 0.003, 7.443], [6.024, 1.978, 8.849], [4.015, 1.96, 10.196], [3.973, 4.024, 0.687], [5.994, 3.992, 2.095], [6.02, 6.036, 3.391], [3.993, 6.03, 4.717], [4.006, 3.969, 6.08], [6.005, 3.989, 7.502], [5.995, 6.009, 8.816], [3.992, 6.034, 10.16], [7.984, 0.02, 11.564], [1.994, 7.971, 12.871], [1.999, 1.985, 14.244], [7.971, 1.958, 15.59], [0.024, 3.973, 11.528], [1.987, 4.015, 12.917], [1.97, 6.006, 14.22], [0.003, 6.033, 15.568], [4.001, 7.981, 11.583], [5.996, 0.001, 12.9], [5.991, 1.955, 14.272], [4.015, 1.984, 15.604], [3.973, 4.006, 11.56], [6.004, 3.994, 12.948], [6.019, 6.035, 14.25], [3.992, 6.006, 15.583], [0.021, -0.004, 16.933], [1.997, 7.993, 18.262], [1.994, 1.963, 19.657], [7.964, 1.989, 21.062], [7.987, 0.003, 22.51], [2.015, 0.026, 23.843], [2.034, 1.995, 25.176], [0.036, 1.966, 26.548], [7.98, 4.0, 16.895], [2.023, 3.992, 18.275], [2.028, 6.027, 19.661], [0.018, 6.001, 21.079], [0.028, 3.992, 22.478], [2.011, 3.97, 23.844], [2.028, 5.995, 25.183], [7.966, 6.027, 26.557], [3.974, 0.025, 16.948], [5.993, 0.019, 18.295], [5.995, 1.993, 19.678], [4.02, 1.985, 21.046], [3.996, 7.966, 22.465], [5.973, 7.96, 23.849], [5.956, 1.966, 25.204], [3.96, 1.993, 26.567], [4.004, 3.97, 16.912], [5.966, 3.976, 18.312], [5.964, 5.997, 19.715], [3.978, 6.004, 21.071], [3.965, 4.018, 22.433], [5.978, 4.028, 23.85], [5.96, 6.026, 25.212], [4.015, 6.0, 26.574], [0.026, 0.002, 27.944], [2.012, 7.982, 29.243], [2.013, 1.957, 30.633], [7.973, 1.962, 32.025], [7.986, 3.996, 27.931], [2.04, 4.009, 29.282], [2.036, 6.04, 30.671], [-0.001, 6.026, 32.053], [3.967, 0.005, 27.89], [5.976, 0.033, 29.261], [5.978, 1.985, 30.672], [4.013, 1.958, 32.06], [3.997, 3.993, 27.876], [5.947, 3.965, 29.302], [5.954, 6.008, 30.677], [3.997, 6.034, 32.074]]}, "run_times": ["r²SCAN+rVV10 relaxation of a strained layer in VASP, 2 runs (32 atoms): 1,240 to 1,375 s each on 16 vCPUs (AMD EPYC).", "r²SCAN and HSE06 levels of a strained layer in VASP, 2 runs (32 atoms): 1,214 to 2,267 s each on 16 vCPUs (AMD EPYC, Intel Xeon).", "r²SCAN levels of a strained layer, without and with spin–orbit coupling, in VASP, 2 runs (32 atoms): 579 to 754 s each on 16 vCPUs (AMD EPYC).", "r²SCAN relaxation of the superlattice in VASP (96 atoms): 4,317 s on 60 vCPUs (AMD EPYC)."]}